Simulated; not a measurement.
{"formula": "V3O2F5", "space_group": "Immm", "property": "Bader charges", "method": {"name": "r²SCAN+U (U = 1 eV on V), with Bader's analysis of the density", "program": "our DFT code", "known_error": "In our tests on over 100 crystals, our DFT code's and VASP's mean charges of an element differed by 0.01 e in the median, and by about 0.3 e at most, in perchlorates, where our DFT code's match a calculation with all the electrons."}, "notes": ["A Bader charge is not an oxidation state: in a salt it's usually smaller, and in an alloy it also counts how the atoms share the space.", "Our own script averages the atoms' charges, and gives any maximum of the density on a bond between two like atoms of a non-metal or metalloid to those atoms.", "The remaining notes are on the crystal's structure and ground state.", "In our tests on five chlorides and bromides, the gap in r²SCAN with a U was up to 1.5 eV too narrow. We have tested no fluoride, whose gap may be several eV too narrow.", "r²SCAN+U can choose the wrong magnetic order, or give one to a crystal that really has none."], "caution": "The crystal's structure or ground state is in some doubt; see the notes after the results.", "structure": {"cell": {"a": 6.278, "b": 7.371, "c": 13.608}, "sites": [["V", "4i", 0, 0, 0.1155], ["V", "8k", 0.25, 0.25, 0.25], ["O", "8m", 0.2249, 0, 0.2088], ["F", "4e", 0.1931, 0, 0], ["F", "8l", 0, 0.219, 0.3338], ["F", "8l", 0, 0.2775, 0.149]], "relaxed_in": "r²SCAN+U (U = 1 eV on V)", "starting_structure": "a calculated one from the Alexandria database"}, "values": {"mean_charges_e": {"V": 2.03, "O": -1.2, "F": -0.74}, "mean_basin_volumes_Å3": {"V": 8.5, "O": 13.9, "F": 15.2}}, "ground_state": {"method": "r²SCAN+U", "program": "our DFT code", "energy_above_hull_meV_per_atom": 115, "magnetic_order": "antiferromagnetic", "kind_of_order_is_decided_in_this_method": false}, "notes_on_the_results": {"notes": ["The basins leave out 18% of the cell, where the density is under 0.001 electrons per bohr³.", "The remaining notes are on the crystal's structure and ground state.", "The magnetic order is undecided, since the lowest states are too close to rank with confidence.", "The gap depends on the order: in r²SCAN+U and on the same k-points, another state, with a net moment of 6.0 μB per formula unit, has a gap that is 0.14 eV narrower."]}, "run_times": {"this_property": ["Our DFT code, r²SCAN+U single point with Bader charges (40 atoms, 64 k-points, spin-polarised): 67 s on 16 vCPUs (AMD EPYC)."]}}